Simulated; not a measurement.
{"series": "H that takes the H off one passivated site (at H114, a dangling bond on Si, backed by two Ge and one O) in a stack of HfO₂/SiO₂ on Si₀.₇₅Ge₀.₂₅(001), by that H", "what_changes": "that H", "about": "These values are gathered from the members' own records, and the series may have further members that aren't given here. A pair of members is compared in the methods that have both. The methods disagree on it if two put it in opposite orders, each by more than any stated margin, and it's otherwise too close to tell if one is within that margin. Signs are counted likewise. A percentage is null where the mean size is within the margin. Agreement between methods doesn't show that they're right.", "quantities": [{"quantity": "the barrier from the start, in eV", "methods_and_checks": ["Plane-wave PAW DFT, with waves that fade out about a cutoff of 510 eV and end at 561, the one k-point (¼, ¼, ¼) and 0.01 eV of Gaussian smearing. A learned potential proposed each route, and r²SCAN and HSE06 each relaxed its ends and its elastic band, unless a member's note says otherwise. The other hybrids are single points on HSE06's path, and the other functionals on r²SCAN's. Each member has its own lowest route, so the partner atoms can differ, as well as what the series changes. A route has a start and an end. Each is this route's own local minimum, with the reactants or the products side by side, and their lowest form can lie well under it. A site alone was relaxed once from the clean stack's structure, with no search for lower forms. Against 10 measured activation energies of H₂'s reaction with dangling bonds and of the H's loss, with zero-point terms, HSE06 was 0.35 eV off on average (16% of their size). That missed our marks, but beat predicting no change between like cases. The others' mean misses were: HISS 0.36 eV (17%), r²SCAN 0.39 eV (18%). At the Si and Ge of a channel, its barriers counted from H₂ in the gas were on average 0.33 eV too low (21%), and its energies to free an H atom 0.48 eV too high (18%). Some of the measured barriers count from H₂ dissolved in the oxide, which could move that first error by 0.1 eV (6%) either way. Those are all in Si, SiGe, SiC or SiO₂, and no other material's, passivant's or step's energy was checked. For HfO₂/SiO₂ on Si₀.₇₅Ge₀.₂₅(001), the HSE06 barrier for holes from amorphous HfO₂ into amorphous SiO₂, as a mean over its interfaces, is 0.54 eV (53%) under the median of 2 laboratories' measurements. "], "members": [{"member": "H in a bond of the channel, with the charge +1", "note": "The step is Si–H + H in a bond of the channel → bare Si + H₂, in a cell of charge +1.", "HSE06": 1.25, "HISS": 1.4, "r²SCAN": 1.22}, {"member": "H in a bond of the channel, with the charge −1", "note": "The step is Si–H + H in a bond of the channel → bare Si + H₂, in a cell of charge −1. In HSE06 and r²SCAN H291 starts on Si1 alone, and not midway in a bond. In r²SCAN the program warned that an end may lie above its minimum, which would make the barrier from it too low. In r²SCAN another route's end, with the products placed otherwise, lies 0.30 eV under this one's, so the barrier from there is that much higher.", "HSE06": 1.52, "HISS": 1.79, "r²SCAN": 1.43}, {"member": "a proton on an anion", "note": "The step is Si–H + H on an anion → bare Si + H₂, in a cell of charge +1. In r²SCAN another route's start, with the reactants placed otherwise, lies 0.95 eV under this one's, so the barrier from there is that much higher.", "HSE06": 0.88, "HISS": 1.04, "r²SCAN": 0.74}], "agreement": {"margin": 0.05, "all methods": {"on_each_member's_sign": {"agree": 3, "disagree": 0}, "on_each_pair's_order": {"agree": 3, "disagree": 0}}, "HISS against HSE06": {"on_each_member's_sign": {"agree": 3, "disagree": 0}, "on_each_pair's_order": {"agree": 3, "disagree": 0}, "mean_difference": 0.193, "mean_absolute_difference_as_percent_of_the_mean_size": 15.9, "mean_absolute_difference_in_changes_between_members_as_percent_of_their_mean_size": 18.8}, "r²SCAN against HSE06": {"on_each_member's_sign": {"agree": 3, "disagree": 0}, "on_each_pair's_order": {"agree": 3, "disagree": 0}, "mean_difference": -0.0867, "mean_absolute_difference_as_percent_of_the_mean_size": 7.1, "mean_absolute_difference_in_changes_between_members_as_percent_of_their_mean_size": 17.2}}}, {"quantity": "the reverse barrier, in eV", "methods_and_checks": ["Plane-wave PAW DFT, with waves that fade out about a cutoff of 510 eV and end at 561, the one k-point (¼, ¼, ¼) and 0.01 eV of Gaussian smearing. A learned potential proposed each route, and r²SCAN and HSE06 each relaxed its ends and its elastic band, unless a member's note says otherwise. The other hybrids are single points on HSE06's path, and the other functionals on r²SCAN's. Each member has its own lowest route, so the partner atoms can differ, as well as what the series changes. A route has a start and an end. Each is this route's own local minimum, with the reactants or the products side by side, and their lowest form can lie well under it. A site alone was relaxed once from the clean stack's structure, with no search for lower forms. Against 10 measured activation energies of H₂'s reaction with dangling bonds and of the H's loss, with zero-point terms, HSE06 was 0.35 eV off on average (16% of their size). That missed our marks, but beat predicting no change between like cases. The others' mean misses were: HISS 0.36 eV (17%), r²SCAN 0.39 eV (18%). At the Si and Ge of a channel, its barriers counted from H₂ in the gas were on average 0.33 eV too low (21%), and its energies to free an H atom 0.48 eV too high (18%). Some of the measured barriers count from H₂ dissolved in the oxide, which could move that first error by 0.1 eV (6%) either way. Those are all in Si, SiGe, SiC or SiO₂, and no other material's, passivant's or step's energy was checked. For HfO₂/SiO₂ on Si₀.₇₅Ge₀.₂₅(001), the HSE06 barrier for holes from amorphous HfO₂ into amorphous SiO₂, as a mean over its interfaces, is 0.54 eV (53%) under the median of 2 laboratories' measurements. "], "members": [{"member": "H in a bond of the channel, with the charge +1", "note": "The step is Si–H + H in a bond of the channel → bare Si + H₂, in a cell of charge +1.", "HSE06": 0.83, "HISS": 0.91, "r²SCAN": 0.85}, {"member": "H in a bond of the channel, with the charge −1", "note": "The step is Si–H + H in a bond of the channel → bare Si + H₂, in a cell of charge −1. In HSE06 and r²SCAN H291 starts on Si1 alone, and not midway in a bond. In r²SCAN the program warned that an end may lie above its minimum, which would make the barrier from it too low. In r²SCAN another route's end, with the products placed otherwise, lies 0.30 eV under this one's, so the barrier from there is that much higher.", "HSE06": 0.67, "HISS": 0.78, "r²SCAN": 0.55}, {"member": "a proton on an anion", "note": "The step is Si–H + H on an anion → bare Si + H₂, in a cell of charge +1. In r²SCAN another route's start, with the reactants placed otherwise, lies 0.95 eV under this one's, so the barrier from there is that much higher.", "HSE06": 0.58, "HISS": 0.69, "r²SCAN": 0.61}], "agreement": {"margin": 0.05, "all methods": {"on_each_member's_sign": {"agree": 3, "disagree": 0}, "on_each_pair's_order": {"agree": 2, "disagree": 1}}, "HISS against HSE06": {"on_each_member's_sign": {"agree": 3, "disagree": 0}, "on_each_pair's_order": {"agree": 3, "disagree": 0}, "mean_difference": 0.1, "mean_absolute_difference_as_percent_of_the_mean_size": 14.4, "mean_absolute_difference_in_changes_between_members_as_percent_of_their_mean_size": 12.0}, "r²SCAN against HSE06": {"on_each_member's_sign": {"agree": 3, "disagree": 0}, "on_each_pair's_order": {"agree": 2, "disagree": 1}, "mean_difference": -0.0233, "mean_absolute_difference_as_percent_of_the_mean_size": 8.2, "mean_absolute_difference_in_changes_between_members_as_percent_of_their_mean_size": 60.0}}}, {"quantity": "the reaction energy, in eV", "methods_and_checks": ["Plane-wave PAW DFT, with waves that fade out about a cutoff of 510 eV and end at 561, the one k-point (¼, ¼, ¼) and 0.01 eV of Gaussian smearing. A learned potential proposed each route, and r²SCAN and HSE06 each relaxed its ends and its elastic band, unless a member's note says otherwise. The other hybrids are single points on HSE06's path, and the other functionals on r²SCAN's. Each member has its own lowest route, so the partner atoms can differ, as well as what the series changes. A route has a start and an end. Each is this route's own local minimum, with the reactants or the products side by side, and their lowest form can lie well under it. A site alone was relaxed once from the clean stack's structure, with no search for lower forms. Against 10 measured activation energies of H₂'s reaction with dangling bonds and of the H's loss, with zero-point terms, HSE06 was 0.35 eV off on average (16% of their size). That missed our marks, but beat predicting no change between like cases. The others' mean misses were: HISS 0.36 eV (17%), r²SCAN 0.39 eV (18%). At the Si and Ge of a channel, its barriers counted from H₂ in the gas were on average 0.33 eV too low (21%), and its energies to free an H atom 0.48 eV too high (18%). Some of the measured barriers count from H₂ dissolved in the oxide, which could move that first error by 0.1 eV (6%) either way. Those are all in Si, SiGe, SiC or SiO₂, and no other material's, passivant's or step's energy was checked. For HfO₂/SiO₂ on Si₀.₇₅Ge₀.₂₅(001), the HSE06 barrier for holes from amorphous HfO₂ into amorphous SiO₂, as a mean over its interfaces, is 0.54 eV (53%) under the median of 2 laboratories' measurements. "], "members": [{"member": "H in a bond of the channel, with the charge +1", "note": "The step is Si–H + H in a bond of the channel → bare Si + H₂, in a cell of charge +1.", "HSE06": 0.42, "HISS": 0.48, "r²SCAN": 0.37}, {"member": "H in a bond of the channel, with the charge −1", "note": "The step is Si–H + H in a bond of the channel → bare Si + H₂, in a cell of charge −1. In HSE06 and r²SCAN H291 starts on Si1 alone, and not midway in a bond. In r²SCAN the program warned that an end may lie above its minimum, which would make the barrier from it too low. In r²SCAN another route's end, with the products placed otherwise, lies 0.30 eV under this one's, so the barrier from there is that much higher.", "HSE06": 0.85, "HISS": 1.01, "r²SCAN": 0.88}, {"member": "a proton on an anion", "note": "The step is Si–H + H on an anion → bare Si + H₂, in a cell of charge +1. In r²SCAN another route's start, with the reactants placed otherwise, lies 0.95 eV under this one's, so the barrier from there is that much higher.", "HSE06": 0.3, "HISS": 0.35, "r²SCAN": 0.13}], "agreement": {"margin": 0.05, "all methods": {"on_each_member's_sign": {"agree": 3, "disagree": 0}, "on_each_pair's_order": {"agree": 3, "disagree": 0}}, "HISS against HSE06": {"on_each_member's_sign": {"agree": 3, "disagree": 0}, "on_each_pair's_order": {"agree": 3, "disagree": 0}, "mean_difference": 0.09, "mean_absolute_difference_as_percent_of_the_mean_size": 17.2, "mean_absolute_difference_in_changes_between_members_as_percent_of_their_mean_size": 20.0}, "r²SCAN against HSE06": {"on_each_member's_sign": {"agree": 3, "disagree": 0}, "on_each_pair's_order": {"agree": 3, "disagree": 0}, "mean_difference": -0.0633, "mean_absolute_difference_as_percent_of_the_mean_size": 15.9, "mean_absolute_difference_in_changes_between_members_as_percent_of_their_mean_size": 36.4}}}]}